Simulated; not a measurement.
{"subject": "Diffusion of one In adatom on Ge(100)-(2×1), with one H on each dimer atom", "series": ["Adatoms on Ge(100)-(2×1), with one H on each dimer atom, in which the adatom changes"], "substrate": "The cell has Ge₅₆H₂₄ and one adatom, in 11.31 × 11.31 Å at 90°, and is 26.2 Å high. The slab was cut from the bulk crystal, with 7 atomic layers and an H-capped back. The lowest 2 layers and their H are held. Its lattice constants are r²SCAN+rVV10's. The clean slab was relaxed in each semilocal method, also from one random shake, which found nothing lower by over 0.02 eV.", "method": {"r²SCAN+rVV10": "Plane-wave PAW in the DFT code, with a cutoff of 510 eV (the middle of a smooth one), 2 × 2 k-points shifted off Γ, Gaussian smearing of 0.01 eV extrapolated to zero, and a dipole correction. Spin is collinear, with a free moment. Each site and saddle is converged to 0.03 eV/Å on DFT's own forces, and each saddle's DFT curvature along its path is negative or nearly zero, unless a doubt says otherwise. Forces had an SCF tolerance of 1e-6 eV an atom, which is looser than the default. Each energy had the default, and the program's search for lower electronic states.", "rev-vdW-DF2": "Converged in the same way in the same cell, with a cutoff of 510 eV. Its points began at r²SCAN+rVV10's, and it had no search of its own for other sites or paths.", "PBEsol": "Converged in the same way in the same cell, with a cutoff of 510 eV. Its points began at r²SCAN+rVV10's, and it had no search of its own for other sites or paths.", "HSE06+D3(BJ)": "Single points on r²SCAN+rVV10's structures, at 510 eV, with the search for lower electronic states. D3 has its published weights, under which its coefficients can jump along a path, so the barriers are HSE06's without it. Only each route's highest saddle was repeated.", "search": "The learned potential PET-MAD-S v1.6.0, corrected to this case's 28 r²SCAN+rVV10 points, proposed the structures. From 16 unlike places it found 3 sites and traced 2 paths between sites. Exchange with the surface's atoms isn't covered. Every energy here is DFT's, but which sites a saddle joins, and the stability of each point in other directions, rest on that corrected potential. Two uncorrected potentials also relaxed starts on and between the surface's caps. DFT tried 2 proposals of theirs, which gave no site under the lowest until then. One more round let routes stop at minima beneath the surface that lie above the lowest site, and gave no clearly lower route on the corrected potential.", "left_out": "The energies have no zero-point or thermal part, and no spin–orbit coupling. The cell is neutral, and the surface has no defects but those named."}, "known_errors": ["Against 87 measured barriers on flat faces, mostly of metals, r²SCAN+rVV10's median error is 26% (0.08 eV), more often too high than too low, which misses our mark of 20%. Between cases that share an adatom or a substrate and differ by over 0.1 eV, it has the right order in 169 of 186 pairs, with a mean error of 47% of the mean difference. The measurements have errors too, and those of different laboratories sometimes differ severalfold. Only 9 of them aren't on metals (Ge(001), Si(001), TiO2(110), graphene), and there the median error is 31% (0.09 eV), or 26% in PBEsol.", "Against 26 measured adsorption energies of metal atoms, nearly all on metals, r²SCAN+rVV10's median error is 26% (0.53 eV; always guessing the measured median gives 15%), and it binds too strongly in 21. That misses our mark of 10%.", "A harder search from other starts, begun on another potential, was made for 19 random cases of this sort (4 slower ones, on the less symmetric faces above all, had not ended, and may do worse). It changed 1 of 18 barriers by over 0.03 eV (+0.12 eV), and 3 more had a value in only one of the searches. Rearranged structures are only met by chance, and it met one over 0.1 eV below the usual search's lowest in 4 of those cases. In one its lowest site was 0.1 eV (3%) lower.", "Thicker or wider slabs of this sort weren't tried with an adatom."], "meanings": "An adsorption energy is from the clean slab and the free atom, and is negative where the atom binds. A barrier for hopping is the highest saddle on the lowest route that was found from the adatom's lowest site to a copy of it, less that site's energy. A structure counts as rearranged, and not as a site, if an atom of the slab has left its place, or if the adatom lies over 2 Å below where it would touch the slab from above (by covalent radii). Hydrogen isn't counted in that height, and at a site the hydrogens may have turned, and one may have left its atom, by up to 4.2 Å.", "doubts": ["Some of these results are doubtful; see the notes after them."], "energies_eV": {"barrier for hopping, in the easiest direction": {"r²SCAN+rVV10": 0.194, "rev-vdW-DF2": 0.211, "PBEsol": 0.154, "HSE06": 0.208}, "barrier for hopping, in any other direction": {"r²SCAN+rVV10": 0.333, "rev-vdW-DF2": 0.38, "PBEsol": 0.411, "HSE06": 0.215}, "adsorption energy": {"r²SCAN+rVV10": -1.142, "rev-vdW-DF2": -1.314, "PBEsol": -1.477, "HSE06+D3(BJ)": -1.195}, "adsorption energy in a structure with a surface bond to H opened": {"r²SCAN+rVV10": -0.782, "rev-vdW-DF2": -0.663, "PBEsol": -0.79}}, "agreement_between_methods": ["The barrier for hopping spans 0.057 eV among these 4 methods, or 30% of their mean size.", "The adsorption energy spans 0.335 eV among these 4 methods, or 26% of their mean size.", "The adsorption energy in a structure with a surface bond to H opened spans 0.127 eV among these 3 methods, or 17% of their mean size.", "In HSE06 the saddle that is given here for another direction is the lower one, so there it gives the easiest direction's barrier.", "They agree on the sign of each energy that more than one of them gives."], "rates_per_second": {"about": "At 25, 100, 250 and 400 °C, for crossing one copy of that saddle from the site that its barrier counts from, by transition-state theory with no tunnelling or recrossing. Every method takes r²SCAN+rVV10's prefactors, which treat the adatom alone, on a held slab, as a quantum harmonic oscillator. The prefactors haven't been checked against measurements, and an error of 0.1 eV in a barrier changes a rate 49-fold at 25 °C and 5.6-fold at 400 °C.", "hopping, in the easiest direction": {"prefactor": "7.4e11, 7.4e11, 7.4e11, 7.4e11 (from vibrations of 1.0, 1.6 and 1.9 THz at the site, and 1.6 and 2.4 THz across the saddle)", "note": "The barrier is under 3 kT from 400 °C in PBEsol. The motion is then no longer by separate hops, and the rate is only a scale.", "r²SCAN+rVV10": "3.9e8, 1.8e9, 1.0e10, 2.6e10", "rev-vdW-DF2": "2.0e8, 1.0e9, 6.8e9, 1.9e10", "PBEsol": "1.8e9, 6.1e9, 2.4e10, 5.2e10", "HSE06": "2.2e8, 1.1e9, 7.3e9, 2.0e10", "fastest_over_slowest": "9.2, 5.9, 3.5, 2.7"}, "hopping, in any other direction": {"prefactor": "8.0e11, 8.0e11, 8.0e11, 8.0e11 (from vibrations of 1.0, 1.6 and 1.9 THz at the site, and 1.8 and 2.0 THz across the saddle)", "r²SCAN+rVV10": "1.9e6, 2.6e7, 5.0e8, 2.6e9", "rev-vdW-DF2": "3.0e5, 5.9e6, 1.8e8, 1.1e9", "PBEsol": "9.1e4, 2.3e6, 8.8e7, 6.7e8", "HSE06": "1.9e8, 1.0e9, 6.8e9, 2.0e10", "fastest_over_slowest": "2.1e3, 4.4e2, 77, 29"}}, "routes_in_r²SCAN+rVV10": {"barrier for hopping, in the easiest direction": "The route runs along the dimer rows. On the corrected potential the route has 2 moves, of 2.1 and 2.1 Å, and advances by (2.8, 2.8) Å.", "barrier for hopping, in any other direction": "The route runs across the dimer rows. On the corrected potential the route has 2 moves, of 4.2 and 4.2 Å, and advances by (-5.7, 5.7) Å."}, "sites_and_saddles_in_r²SCAN+rVV10": {"lowest site": {"nearest_neighbours_A": "2 Ge at 3.04, 4 H at 3.05, 1 Ge at 3.53, 4 Ge at 3.57", "height_over_the_clean_slab's_outermost_atom_A": -0.51, "most_displaced_atom_of_the_slab": "Ge, by 0.06 Å", "adatom's_Bader_charge_e": 0.56, "adatom's_Hirshfeld_moment_muB": 0.0, "atoms_around_the_adatom_A": "In 0.00 0.00 0.00; Ge 1.50 -1.50 -2.17; Ge -1.50 1.51 -2.17; H 0.18 -2.99 0.54; H 2.99 -0.18 0.54; H -3.00 0.18 0.54; H -0.18 3.00 0.54; Ge 0.00 0.00 -3.53; Ge 0.55 -3.40 -0.91; Ge 3.40 -0.55 -0.91; Ge -3.41 0.56 -0.91; Ge -0.56 3.41 -0.91"}, "saddle of the hop in the easiest direction": {"energy_over_the_lowest_site_eV": 0.194, "nearest_neighbours_A": "2 H at 2.77, 2 Ge at 3.07, 2 Ge at 3.13, 1 Ge at 3.38, 2 Ge at 3.66", "height_over_the_clean_slab's_outermost_atom_A": -0.95, "most_displaced_atom_of_the_slab": "H, by 0.32 Å", "adatom's_Bader_charge_e": 0.53, "adatom's_Hirshfeld_moment_muB": 0.0, "adatom's_rough_share_of_the_motion_along_the_path": 0.95, "atoms_around_the_adatom_A": "In 0.00 0.00 0.00; H 1.44 -2.12 1.04; H -2.12 1.44 1.04; Ge -2.46 1.77 -0.44; Ge 1.77 -2.46 -0.44; Ge -0.45 2.60 -1.68; Ge 2.60 -0.45 -1.68; Ge 1.07 1.07 -3.03; Ge -3.25 -0.23 -1.68; Ge -0.23 -3.25 -1.68; Ge -1.72 -1.72 -3.00"}, "saddle of the hop in another direction": {"energy_over_the_lowest_site_eV": 0.333, "nearest_neighbours_A": "1 H at 2.46, 1 H at 2.48, 1 Ge at 3.12, 1 Ge at 3.13, 1 Ge at 3.31", "height_over_the_clean_slab's_outermost_atom_A": 0.75, "most_displaced_atom_of_the_slab": "H, by 0.35 Å", "adatom's_Bader_charge_e": 0.35, "adatom's_Hirshfeld_moment_muB": 0.35, "cell's_moment_muB": 1.0, "highest_filled_and_lowest_empty_level_at_the_sampled_k_points_from_the_vacuum_eV": {"r²SCAN+rVV10": [-3.51, -3.33], "HSE06+D3(BJ)": [-3.44, -3.12]}, "adatom's_rough_share_of_the_motion_along_the_path": 0.89, "atoms_around_the_adatom_A": "In 0.00 0.00 0.00; H -1.51 -1.79 -0.76; H 1.80 1.53 -0.76; Ge -0.92 -2.01 -2.19; Ge 2.02 0.94 -2.19; Ge 0.01 0.00 -3.31"}, "other site 1": {"energy_over_the_lowest_site_eV": 0.181, "nearest_neighbours_A": "1 H at 2.79, 1 H at 2.80, 1 Ge at 3.03, 1 Ge at 3.04, 1 Ge at 3.29, 2 Ge at 3.30, 1 Ge at 3.31, 1 Ge at 3.47, 1 Ge at 3.48", "height_over_the_clean_slab's_outermost_atom_A": -1.1, "most_displaced_atom_of_the_slab": "H, by 0.33 Å", "adatom's_Bader_charge_e": 0.54, "adatom's_Hirshfeld_moment_muB": 0.0, "atoms_around_the_adatom_A": "In 0.00 0.00 0.00; H -1.80 1.78 1.19; H 1.78 -1.80 1.19; Ge -2.14 2.13 -0.28; Ge 2.13 -2.14 -0.29; Ge -0.12 2.92 -1.52; Ge 2.92 -0.13 -1.53; Ge -2.93 0.11 -1.52; Ge 0.11 -2.93 -1.53; Ge 1.39 1.38 -2.86; Ge -1.40 -1.40 -2.86"}, "structure with a surface bond to H opened": {"found": "Apart from the search, by a relaxation that began with the atom inside such a bond. Here one Ge–H bond has gone from 1.54 to 3.83 Å, with that H 1.77 Å from the adatom. Any other method relaxed this structure. The adatom then moved by 0.9 Å in rev-vdW-DF2, so the methods' structures may differ.", "nearest_neighbours_A": "1 H at 1.77, 1 Ge at 2.63", "height_over_the_clean_slab's_outermost_atom_A": 1.2, "most_displaced_atom_of_the_slab": "H, by 2.80 Å, with its neighbours 1 In at 1.77 Å", "adatom's_Hirshfeld_moment_muB": 0.57, "atoms_around_the_adatom_A": "In 0.00 0.00 0.00; H 1.33 0.69 0.94; Ge -0.14 0.48 -2.59; H 2.02 -1.70 -1.23; Ge 1.65 -1.31 -2.69; H -3.29 -2.01 -1.20"}}, "clean_surface": {"band_edges_on_a_Γ_centred_2x2_mesh_from_the_vacuum_eV": {"r²SCAN+rVV10": [-4.9, -3.54], "HSE06+D3(BJ)": [-5.07, -3.34]}, "the_same_at_the_k_points_of_the_adatom's_runs,_which_can_miss_the_edges": {"r²SCAN+rVV10": [-4.93, -3.54], "HSE06+D3(BJ)": [-5.11, -3.32]}}, "free_atom": {"moment_muB": {"r²SCAN+rVV10": 1.0, "rev-vdW-DF2": 1.0, "PBEsol": 1.0, "HSE06+D3(BJ)": 1.0}}, "notes_on_the_results": {"doubts": ["The search's lowest site opens no bond of the surface's caps. A separate start, with the atom inside one of the surface's bonds to H, ended with one Ge–H bond open, 0.36 eV higher in r²SCAN+rVV10. That is only a local minimum, and other such structures, which can be far lower, weren't sought.", "In r²SCAN+rVV10 the lowest site, saddle of the hop in the easiest direction and other site 1 have partly filled or nearly touching levels, so the energy and moment there may depend on the cell and the k-mesh, and no polaron was sought.", "For the saddle of the hop in another direction, the program warned in HSE06+D3(BJ) that D3's coefficients switch near this geometry, which affects the adsorption energy.", "In HSE06+D3(BJ) the lowest site and saddle of the hop in the easiest direction have partly filled or nearly touching levels, so the energy and moment there may depend on the cell and the k-mesh, and no polaron was sought."]}, "run_times": ["r²SCAN+rVV10 relaxation of a clean slab (80 atoms): 104 s on 16 vCPUs (AMD EPYC).", "search for sites and paths on the learned potential PET-MAD-S v1.6.0 (81 atoms): 313 s on 8 vCPUs (AMD EPYC).", "r²SCAN+rVV10 single points that steer the search in the DFT code, 13 runs (81 atoms): 10 to 17 s each on one H100.", "search for sites and paths on the learned potential PET-MAD-S v1.6.0, corrected to the DFT points so far, 4 runs (81 atoms): 122 to 369 s each on 8 vCPUs (AMD EPYC, Intel Xeon).", "r²SCAN+rVV10 points that settle a minimum, and its search for lower states, in the DFT code, 5 runs (81 atoms): 27 to 64 s each on one H100.", "r²SCAN+rVV10 points that settle a saddle, and its search for lower states, in the DFT code, 2 runs (81 atoms): 34 to 55 s each on one H100.", "search for sites between the caps, on the learned potential PET-MAD-S v1.6.0 (81 atoms): 78 s on 16 vCPUs (AMD EPYC).", "search for sites between the caps, on the learned potential PET-OMat-S v1.0.0 (81 atoms): 47 s on 16 vCPUs (Intel Xeon).", "r²SCAN+rVV10 single point of a clean slab, with the search for lower states, in the DFT code (80 atoms): 138 s on 16 vCPUs (AMD EPYC).", "r²SCAN+rVV10 states of a free atom in the DFT code (1 atoms): 201 s on 8 vCPUs (AMD EPYC).", "r²SCAN+rVV10 single point of a clean slab, for its band edges, in the DFT code (80 atoms): 9 s on one H200.", "rev-vdW-DF2 relaxation of a clean slab, 2 runs (80 atoms): 44 to 374 s each on 16 vCPUs (AMD EPYC 9755, Intel Xeon 6975P-C).", "rev-vdW-DF2 points that settle a minimum, and its search for lower states, in the DFT code, 3 runs (81 atoms): 23 to 56 s each on one H100.", "PBEsol relaxation of a clean slab, 2 runs (80 atoms): 28 to 129 s each on 16 vCPUs (Intel Xeon).", "PBEsol points that settle a minimum, and its search for lower states, in the DFT code, 3 runs (81 atoms): 23 to 53 s each on one H100.", "r²SCAN+rVV10 single points for the adatom's vibrations in the DFT code, 3 runs (81 atoms): 18 to 34 s each on one H100.", "rev-vdW-DF2 single point of a clean slab, with the search for lower states, in the DFT code (80 atoms): 160 s on 16 vCPUs (AMD EPYC).", "rev-vdW-DF2 states of a free atom in the DFT code (1 atoms): 142 s on 8 vCPUs (AMD EPYC).", "rev-vdW-DF2 points that settle a saddle, and its search for lower states, in the DFT code, 2 runs (81 atoms): 28 to 43 s each on one H100.", "PBEsol single point of a clean slab, with the search for lower states, in the DFT code (80 atoms): 98 s on 16 vCPUs (Intel Xeon).", "PBEsol states of a free atom in the DFT code (1 atoms): 118 s on 8 vCPUs (AMD EPYC).", "PBEsol points that settle a saddle, and its search for lower states, in the DFT code, 2 runs (81 atoms): 31 to 46 s each on one H100.", "HSE06+D3(BJ) single point of a clean slab, with the search for lower states, in the DFT code (80 atoms): 1,901 s on 32 vCPUs (AMD EPYC 9755).", "HSE06+D3(BJ) states of a free atom in the DFT code (1 atoms): 234 s on 8 vCPUs (AMD EPYC).", "HSE06+D3(BJ) single point of a clean slab, for its band edges, in the DFT code (80 atoms): 112 s on 32 vCPUs (AMD EPYC 9755).", "HSE06+D3(BJ) single points, with the search for lower states, in the DFT code (81 atoms): 115 s on one H100."]}